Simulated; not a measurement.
{"material": "amorphous In₇₅Zn₁₉Sn₆ oxide", "nominal_atomic_percent": {"In": 30.8, "O": 58.93, "Sn": 2.46, "Zn": 7.8}, "how_its_cells_were_made": "The learned potential PET-MAD-S 1.6 cooled 6 melts of about 97 atoms (starting temperature 3200 to 3600 K) at 75 to 650 K/ps, with its pressure corrected to DFT's, to 45% of their starting temperature, and then to 300 K in a few ps. VASP, in r²SCAN+rVV10 without spin, then relaxed each glass's atoms and volume at 0 K. Springs kept the hot anions from pairing. So fast a quench leaves more disorder than a real glass has, and the composition may really crystallise or unmix.", "cell": "Number 4 of 6. One cell's values scatter about the glass's.", "atoms_in_the_cell": {"In": 30, "O": 58, "Sn": 3, "Zn": 7}, "structure": {"method": "A learned potential's quench, last relaxed in r²SCAN+rVV10 by our DFT code.", "cubic_cell_side_angstrom": 10.879, "positions_angstrom": {"In": [[6.35, 3.92, 7.41], [7.18, 0.92, 5.52], [9.15, 6.47, 6.61], [1.78, 10.34, 3.49], [1.65, 3.59, 3.42], [1.57, 4.45, 6.89], [7.85, 7.95, 9.47], [10.56, 1.98, 1.03], [6.5, 7.43, 1.77], [7.23, 2.95, 10.51], [9.59, 5.21, 1.99], [4.8, 4.24, 2.12], [9.74, 3.57, 5.28], [0.93, 6.94, 4.74], [3.8, 7.29, 3.83], [7.88, 10.58, 0.73], [5.54, 10.49, 2.7], [0.03, 9.19, 0.86], [9.52, 2.42, 8.47], [4.3, 6.51, 6.98], [3.82, 9.74, 5.99], [3.35, 9.29, 0.75], [7.05, 0.27, 8.57], [9.85, 9.94, 6.83], [8.98, 8.26, 3.8], [4.95, 5.8, 10.2], [1.82, 3.95, 10.41], [4.18, 2.1, 4.93], [1.65, 6.53, 1.35], [1.57, 0.78, 9.44]], "O": [[3.28, 10.23, 9.77], [1.01, 7.84, 10.33], [10.84, 2.86, 6.89], [3.44, 0.03, 2.14], [0.11, 0.2, 5.53], [10.8, 5.39, 5.85], [4.73, 8.56, 2.27], [5.73, 4.12, 0.33], [9.11, 0.86, 2.01], [0.85, 0.19, 0.47], [7.65, 7.23, 5.26], [8.01, 3.85, 8.72], [5.43, 10.23, 7.4], [2.26, 5.82, 3.28], [8.07, 9.22, 7.73], [8.76, 3.41, 1.12], [9.02, 8.96, 0.07], [1.44, 5.15, 8.8], [3.25, 8.45, 7.66], [1.42, 3.09, 1.4], [2.54, 1.72, 7.81], [10.47, 3.94, 3.4], [1.84, 8.55, 1.89], [5.77, 2.33, 6.2], [10.55, 6.94, 2.92], [8.6, 2.02, 4.38], [0.75, 1.33, 3.21], [9.3, 6.71, 8.61], [2.53, 6.13, 6.01], [2.35, 8.63, 4.6], [3.27, 5.26, 0.65], [4.16, 7.75, 10.4], [6.84, 6.69, 10.8], [7.39, 9.2, 2.44], [6.41, 9.72, 10.06], [8.39, 1.16, 10.06], [6.46, 3.68, 3.41], [4.65, 4.86, 8.38], [2.85, 0.44, 5.15], [10.25, 8.09, 5.71], [5.92, 7.49, 8.15], [3.06, 2.23, 10.4], [0.14, 5.39, 0.44], [0.49, 10.18, 8.3], [7.95, 6.23, 2.85], [6.45, 1.09, 1.54], [5.96, 2.06, 8.95], [8.07, 4.64, 5.92], [5.31, 6.08, 3.06], [3.65, 2.79, 2.99], [5.44, 0.23, 4.62], [0.18, 2.46, 9.85], [4.97, 8.06, 5.44], [5.46, 5.16, 5.84], [8.49, 1.01, 7.21], [8.46, 10.18, 4.88], [2.3, 3.16, 5.37], [10.54, 9.63, 3.0]], "Sn": [[9.87, 0.48, 3.86], [6.82, 5.42, 4.42], [4.77, 9.03, 8.96]], "Zn": [[4.13, 2.04, 8.77], [0.01, 6.3, 9.55], [2.91, 1.69, 1.36], [6.67, 8.47, 6.48], [1.69, 8.74, 8.78], [1.42, 1.43, 6.24], [7.68, 2.41, 2.54]]}}, "density": {"method": "The volume that VASP's r²SCAN+rVV10 gave after the learned potential's quench.", "known_error": "It was 4% from the measured density (root mean square) in 45 oxide glasses and dense films.", "g_per_cm3": 6.69}, "thermal_conductivity": {"method": "Calculated by the harmonic theory of Allen and Feldman, in r²SCAN+rVV10 without spin, by our plane-wave PAW DFT code. That relaxed the cell's atoms again at its volume, to 0.003 eV/Å, and found its force constants by perturbation theory, at 500 eV and Γ. They were interpolated to 4×4×4 wavevectors, with the long-ranged forces of the Born charges. A mode's diffusivity sums its couplings to the others by the heat flux, and we gave that sum's delta function a Gaussian's standard deviation of 1 meV, which is four spacings of the lower half of the modes. The modes have Bose–Einstein statistics, and the structure is frozen at every temperature. Anharmonicity, the long free paths of sound waves, any electrons' heat and a film's interfaces are left out.", "known_error": "It usually reads low, and it failed its check on films. For about 55 bulk oxide glasses at room temperature, it gave a median 0.8 of the measured value, and 0.65 to 1.1 for eight in ten. About a quarter of those were measured as diffusivities, which we multiplied by our own heat capacities. For 19 oxide and nitride films the median was 0.8 too, but that range was 0.5 to 1.6, and it predicted the changes between one laboratory's films no better than assuming none. In–Zn and In–Ga–Zn oxides read 0.45 to 0.75, and no oxide of Hf or Zr could be checked. Other temperatures are nearly unchecked, and the cold values can be much lower still, as Si₃N₄'s was at 100 K.", "at_300_k_w_per_m_k": 0.804, "along_x_y_and_z_at_300_k_w_per_m_k": [0.839, 0.74, 0.834], "by_temperature_w_per_m_k": {"100 K": 0.455, "150 K": 0.595, "200 K": 0.692, "250 K": 0.759, "300 K": 0.804, "400 K": 0.859, "500 K": 0.889, "600 K": 0.906}}, "dielectric_response": {"method": "Perturbation theory in r²SCAN+rVV10 by our DFT code, on a shifted 2×2×2 mesh, with the ions' part from the harmonic modes at Γ. One soft mode can dominate that part in a cell.", "known_error": "These weren't themselves checked against measurements. In 356 oxide cells both constants were a median 2% above those of a method in VASP, whose static constant erred by about 25% against measured oxides. That one was 1.6 to 1.8 times too high for five of nine films with much La or Zr, and only 0.4 to 0.6 of the four highest measured constants, those of Nb₂O₅, SrTa₂O₆, LaLuO₃ and a bismuth borate.", "electronic_dielectric_constant": 4.48, "static_dielectric_constant": 15.7, "mean_born_charges_e": {"In": 3.26, "O": -2.14, "Sn": 3.86, "Zn": 2.15}}, "notes_on_the_results": {"remarks": ["3 of the 6 melts showed Bragg peaks at first, and ended amorphous only when cooled again, faster."]}, "run_times": ["r²SCAN+rVV10 relaxation, perturbation theory with a field and Allen–Feldman sums in our DFT code (98 atoms): 706 s on 16 vCPUs (AMD EPYC)."]}